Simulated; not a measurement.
{"formula": "Ca2Cu4As3P", "space_group": "P-4m2", "property": "electric field gradients and quadrupole couplings", "method": {"name": "r²SCAN", "program": "dft", "known_error": "In our tests on 74 crystals, 83 quadrupole couplings of various elements lay typically 10% from the measured ones, and within 25% four times in five, though small ones can be far off."}, "notes": ["The gradients are for atoms at rest. Vzz is the tensor's principal value of largest size. A coupling is the size of eQVzz/h, for the isotope's tabulated quadrupole moment Q (Stone, IAEA, INDC(NDS)-0833, 2021). A site's number counts its element's sites in the structure's order."], "values": {"sites": {"Ca": {"Vzz_1e21_V_per_m2": 0.79, "asymmetry": 0.03, "isotope": "43Ca", "quadrupole_coupling_size_MHz": 0.78, "highest_NQR_line_MHz": 0.167}, "Cu1": {"Vzz_1e21_V_per_m2": 0.43, "asymmetry": 0.0, "Vzz_axis": "along c", "isotope": "63Cu", "quadrupole_coupling_size_MHz": 2.27, "highest_NQR_line_MHz": 1.13}, "Cu2": {"Vzz_1e21_V_per_m2": 0.48, "asymmetry": 0.0, "Vzz_axis": "along c", "isotope": "63Cu", "quadrupole_coupling_size_MHz": 2.57, "highest_NQR_line_MHz": 1.28}, "Cu3": {"Vzz_1e21_V_per_m2": -3.24, "asymmetry": 0.02, "Vzz_axis": "along c (towards a neighbouring As)", "isotope": "63Cu", "quadrupole_coupling_size_MHz": 17.2, "highest_NQR_line_MHz": 8.61}, "As1": {"Vzz_1e21_V_per_m2": -18.7, "asymmetry": 0.0, "isotope": "75As", "quadrupole_coupling_size_MHz": 141, "highest_NQR_line_MHz": 70.4}, "As2": {"Vzz_1e21_V_per_m2": -1.12, "asymmetry": 0.37, "isotope": "75As", "quadrupole_coupling_size_MHz": 8.45, "highest_NQR_line_MHz": 4.32}, "P": {"Vzz_1e21_V_per_m2": -7.53, "asymmetry": 0.0}}}, "structure": {"cell": {"a": 4.128, "c": 10.065}, "sites": [["Ca", "2g", 0, 0.5, 0.2478], ["Cu", "1a", 0, 0, 0], ["Cu", "1b", 0.5, 0.5, 0], ["Cu", "2g", 0, 0.5, 0.6259], ["As", "1c", 0.5, 0.5, 0.5], ["As", "2g", 0, 0.5, 0.8625], ["P", "1d", 0, 0, 0.5]], "relaxed_in": "r²SCAN", "starting_structure": "a calculated one from the Alexandria database"}, "ground_state": {"method": "r²SCAN", "program": "dft", "energy_above_hull_meV_per_atom": 40, "magnetic_order": "none"}, "notes_on_the_results": {"notes": ["By Löwdin's projections, Cu1's d orbitals hold 9.75 electrons, and dxy + dx²−y² − (dxz + dyz)/2 − dz² is +0.03, with z along the axis of Vzz; Cu2's d orbitals hold 9.75 electrons, and dxy + dx²−y² − (dxz + dyz)/2 − dz² is +0.03, with z along the axis of Vzz; Cu3's d orbitals hold 9.69 electrons, and dxy + dx²−y² − (dxz + dyz)/2 − dz² is −0.02, with z along the axis of Vzz. These counts move charge from anions to cations, so they compare only between sites with like neighbours, and to about 0.03 electron. A positive imbalance makes Vzz more positive, but uneven p orbitals, which aren't counted, often outweigh it.", "At Ca, As1, As2 and P, a coarser mesh of k-points may change the gradient by up to a quarter, or by 0.04 × 10²¹ V/m² where it is small."]}, "run_times": {"this_property": ["r²SCAN single point with electric field gradients, 2 runs (10 atoms): 23 s (1,152 k-points) and 35 s (2,312 k-points) on 16 vCPUs (AMD EPYC).", "r²SCAN single point (10 atoms, 576 k-points): 54 s on 4 vCPUs (AMD EPYC).", "Together these used 19 vCPU-minutes."]}}